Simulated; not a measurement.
{"formula": "Fe3Si", "space_group": "Fm-3m", "property": "sound speeds, the Debye temperature, and rough estimates of the thermal conductivity", "method": {"name": "Christoffel's equation for sound, starting from the crystal as relaxed in OFR2", "program": "VASP 6.6.1", "in_general": "The elastic constants, from strained cells in the ground state's own method, give the speeds and the Debye temperature. Cahill's model gives the conductivity of a glass, and Slack's formula a rough one for the crystal, with no scattering calculated and the anharmonicity guessed from Poisson's ratio. In our test on 51 measured crystals, with r²SCAN's elastic constants, Slack's was typically off by a factor of 2.6, either way. The ground state's own program gives the stresses. Our own scripts fit the elastic constants to them, and apply the published formulas."}, "values": {"longitudinal_sound_speed_of_a_polycrystal_in_km/s": null, "shear_sound_speed_of_a_polycrystal_in_km/s": null, "Debye_mean_of_the_sound_speeds_in_km/s": null, "highest_sound_speed_in_any_direction_in_km/s": null, "lowest_sound_speed_in_any_direction_in_km/s": null, "acoustic_impedance_of_a_polycrystal_in_MRayl": null, "Debye_temperature_from_the_elastic_constants_in_K": null, "least_lattice_thermal_conductivity_at_300_K_by_Cahill's_model_in_W/(m_K)": null, "lattice_thermal_conductivity_at_300_K_by_Slack's_formula_in_W/(m_K)": null}, "structure": {"cell": {"a": 5.541}, "sites": [["Fe", "4a", 0, 0, 0], ["Fe", "8c", 0.25, 0.25, 0.25], ["Si", "4b", 0.5, 0.5, 0.5]], "relaxed_in": "OFR2", "starting_structure": "a measured one from the Crystallography Open Database"}, "notes_on_the_results": {"notes": ["Sound, from the elastic constants by VASP's OFR2: not settled. A strained cell lies 2.9 meV per atom lower than it would if its stress were linear in the strain, so the stresses give no reliable elastic constants. That can happen where a strain lets an open shell's orbitals or spins settle into another state, or where the crystal is near an instability."]}, "run_times": {"this_calculation": ["The learned potential PET-OMat, finite-difference Hessian to precondition DFT's relaxation, 3 runs (4 atoms): 1 to 8 s each on 4 vCPUs (AMD EPYC), summing to 17 s.", "VASP, OFR2 relaxation in a fixed cell for the elastic constants, 2 runs (4 atoms, 19×19×19 k-mesh, spin-polarised): 17 min (2 steps) and 25 min (3 steps) on 32 vCPUs (AMD EPYC).", "VASP, OFR2 relaxation in a fixed cell for the elastic constants (4 atoms, 19×19×19 k-mesh, spin-polarised, 1 step): 3.8 min on 16 vCPUs (AMD EPYC).", "Together these used 23 vCPU-hours."]}}